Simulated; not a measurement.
{"formula": "Ba4Bi2S", "space_group": "C2/m", "property": "band gap", "method": {"name": "HSE06, without phonons or spin–orbit coupling, but for the values that name the coupling", "program": "dft", "known_error": "In our tests on 56 compounds of Tl, Pb or Bi, HSE06 without spin–orbit coupling missed the measured gap by 0.5 eV on average, and was usually too wide."}, "notes": ["The change that spin–orbit coupling makes to the gap is from HSE06 made self-consistent with it.", "The gap with the coupling is the one to compare with measurement.", "In our tests on 16 gaps under 4 eV, HSE06 with the coupling was 0.2 eV narrower than measured on average, and it can be 1 eV narrower in an ionic crystal.", "Coordinates of k are in the reciprocal axes of the conventional cell.", "The remaining notes are on the crystal's structure and ground state.", "The ground state's two gaps alone don't show whether spin–orbit coupling has inverted the bands."], "caution": "Some of these results are doubtful; see the notes after them.", "values": {"band_gap_eV": 0.77, "gap_type": "indirect", "valence_top_at": "Γ", "conduction_bottom_at": "zone-boundary point k = (1, 0, 0)", "least_direct_gap_eV": 0.87, "least_direct_gap_at": "zone-boundary point k = (1, 0, 0)", "band_gap_with_spin_orbit_eV": 0.44, "gap_type_with_spin_orbit": "direct, or nearly so", "least_direct_gap_with_spin_orbit_eV": 0.44}, "structure": {"cell": {"a": 13.79, "b": 4.846, "c": 9.322, "beta": 114.98}, "sites": [["Ba", "4i", 0.0767, 0, 0.3762], ["Ba", "4i", 0.3384, 0, 0.9333], ["Bi", "4i", 0.3429, 0, 0.3142], ["S", "2a", 0, 0, 0]], "relaxed_in": "r²SCAN+rVV10", "starting_structure": "a calculated one from the Alexandria database"}, "ground_state": {"method": "r²SCAN+rVV10", "program": "dft", "energy_above_hull_meV_per_atom": 93, "band_gap_eV": 0.51, "band_gap_with_spin_orbit_eV": 0.21, "magnetic_order": "none"}, "notes_on_the_results": {"notes": ["In so narrow a gap the coupling may have inverted the bands, which this calculation doesn't check."]}, "run_times": {"this_property": ["HSE06 single point with band energies, 3 runs (7 atoms, bands at 4 k-points): from 10 s (16 k-points) to 23 s (72 k-points) on 16 vCPUs (AMD EPYC), summing to 55 s.", "HSE06+SOC single point (7 atoms, 36 k-points): 84 s on 16 vCPUs (AMD EPYC).", "HSE06+SOC single point with band energies (7 atoms, 36 k-points, bands at 5 k-points): 1.8 min on 16 vCPUs (AMD EPYC).", "Together these used 66 vCPU-minutes."]}}